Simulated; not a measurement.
{"formula": "Cs4Rb3NaBr8", "space_group": "R-3m", "property": "electric field gradients and quadrupole couplings", "method": {"name": "r²SCAN+rVV10", "program": "dft", "known_error": "In our tests on 74 crystals, 83 quadrupole couplings of various elements lay typically 10% from the measured ones, and within 25% four times in five, though small ones can be far off."}, "notes": ["The gradients are for atoms at rest. Vzz is the tensor's principal value of largest size. A coupling is the size of eQVzz/h, for the isotope's tabulated quadrupole moment Q (Stone, IAEA, INDC(NDS)-0833, 2021). A site's number counts its element's sites in the structure's order.", "The remaining notes are on the crystal's structure and ground state.", "The gap of a halide in r²SCAN+rVV10 is typically 25 to 35% too narrow, by our tests."], "values": {"sites": {"Cs1": {"Vzz_1e21_V_per_m2": -2.29, "asymmetry": 0.0, "isotope": "133Cs", "quadrupole_coupling_size_MHz": 0.19, "highest_NQR_line_MHz": 0.041}, "Cs2": {"Vzz_1e21_V_per_m2": -4.66, "asymmetry": 0.66, "isotope": "133Cs", "quadrupole_coupling_size_MHz": 0.387, "highest_NQR_line_MHz": 0.079}, "Rb": {"Vzz_1e21_V_per_m2": 1.89, "asymmetry": 0.65, "isotope": "87Rb", "quadrupole_coupling_size_MHz": 6.1, "highest_NQR_line_MHz": 3.25}, "Na": {"Vzz_1e21_V_per_m2": 0.085, "asymmetry": 0.0, "isotope": "23Na", "quadrupole_coupling_size_MHz": 0.214, "highest_NQR_line_MHz": 0.107}, "Br1": {"Vzz_1e21_V_per_m2": 0.145, "asymmetry": 0.0, "Vzz_axis": "along c", "isotope": "79Br", "quadrupole_coupling_size_MHz": 1.08, "highest_NQR_line_MHz": 0.54}, "Br2": {"Vzz_1e21_V_per_m2": 4.09, "asymmetry": 0.03, "Vzz_axis": "towards a neighbouring Na", "isotope": "79Br", "quadrupole_coupling_size_MHz": 30.6, "highest_NQR_line_MHz": 15.3}}}, "structure": {"cell": {"a": 9.747, "c": 24.264}, "sites": [["Cs", "3a", 0, 0, 0], ["Cs", "9e", 0.5, 0, 0], ["Rb", "9d", 0.5, 0, 0.5], ["Na", "3b", 0, 0, 0.5], ["Br", "6c", 0, 0, 0.2444], ["Br", "18h", 0.158, 0.842, 0.5739]], "relaxed_in": "r²SCAN+rVV10", "starting_structure": "a calculated one from the Alexandria database"}, "ground_state": {"method": "r²SCAN+rVV10", "program": "dft", "energy_above_hull_meV_per_atom": 48, "magnetic_order": "none"}, "notes_on_the_results": {"notes": ["By Löwdin's projections, Br1's p orbital along the axis of Vzz holds 1.87 electrons, and the two across it 1.87 each on average; Br2's p orbital along the axis of Vzz holds 1.86 electrons, and the two across it 1.87 each on average. These counts move charge from anions to cations, so they compare only between sites with like neighbours, and to about 0.03 electron. In our tests an imbalance of under 0.2 electron followed the gradient poorly."]}, "run_times": {"this_property": ["r²SCAN+rVV10 single point with electric field gradients (16 atoms, 4×4×4 k-mesh): 27 s on 4 vCPUs (Intel Xeon).", "r²SCAN+rVV10 single point (16 atoms, 4×4×4 k-mesh): 56 s on 4 vCPUs (Intel Xeon).", "Together these used 5.5 vCPU-minutes."]}}